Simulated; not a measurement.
{"formula": "Tm2RuB6", "space_group": "Pbam", "property": "orbital make-up of the electronic states", "method": {"name": "r²SCAN, with Löwdin's projections of the states", "program": "our DFT code", "known_error": "In our tests on 61 crystals, our DFT code and VASP agreed within 0.05 eV on a centre and 1 point on a share nine times in ten, but another choice of orbitals often changes a share by 10 to 60% of itself, and typically moves a centre by 0.1 eV, or by 0.3 for an early metal's d and 0.7 for a metal's p."}, "notes": ["Our DFT code projects the states on free atoms' orbitals, made orthogonal by Löwdin's method, and our own script averages over energy, so counts and shares are approximate.", "A shell's centre is the mean energy of the middle 80% of its filled states, over all its element's atoms, and its marks are the means around their 10% and 90% points. Its count includes its share of the bonds, so a formally empty shell has one too.", "Energies are from the Fermi level, and states are counted down to −12 eV, or −17 for Tm 5d and B 2p. A shell may have gaps between its marks, so its centre is a mean and needn't be a level. Weight in a distant band can pull a mark far out, and the centre too.", "Densities of states are of both spins, and are converged to about 5%, except beside narrow peaks and in dips. Those at the Fermi level are averaged over about 0.1 eV, so beside a steep edge they take in its tail.", "The rest of the states lies in shells that aren't named, such as most elements' outer s, or in no orbital, as between the atoms. Most metals' empty p shells aren't projected on, so their neighbours' counts and shares take in part of that weight.", "The d shell of Tm is wide enough to take in part of the neighbours' states, so its weight in the filled states and at the Fermi level can be too high.", "The remaining notes are on the crystal's structure and ground state.", "Tm is calculated as trivalent, with its 4f electrons held in the core, so their moment and levels are left out. Its PAW file is pslibrary's, regenerated with an added f projector that was set by agreement with VASP."], "structure": {"cell": {"a": 9.039, "b": 11.399, "c": 3.607}, "sites": [["Tm", "4g", 0.0562, 0.1272, 0], ["Tm", "4g", 0.1786, 0.4143, 0], ["Ru", "4g", 0.1377, 0.679, 0], ["B", "4h", 0.0176, 0.2871, 0.5], ["B", "4h", 0.0535, 0.5667, 0.5], ["B", "4h", 0.1086, 0.97, 0.5], ["B", "4h", 0.1314, 0.8152, 0.5], ["B", "4h", 0.2088, 0.2341, 0.5], ["B", "4h", 0.2482, 0.5798, 0.5]], "relaxed_in": "r²SCAN", "starting_structure": "a calculated one from the Materials Project"}, "values": {"filled_shells": {"Tm 5d": {"electrons_per_atom": 2.0, "centre_eV": -4.32, "lower_mark_eV": -10.0, "upper_mark_eV": -1.4}, "Ru 4d": {"electrons_per_atom": 7.0, "centre_eV": -3.53, "lower_mark_eV": -6.9, "upper_mark_eV": -1.6}, "B 2p": {"electrons_per_atom": 2.5, "centre_eV": -4.58, "lower_mark_eV": -9.3, "upper_mark_eV": -1.8}}, "states_at_the_fermi_level_per_eV_per_atom": 0.085, "mean_states_per_eV_per_atom_in_ranges_from_the_fermi_level": {"−1.5 to 0 eV": 0.14, "−0.3 to 0 eV": 0.057, "0 to 0.3 eV": 0.15, "0 to 1.5 eV": 0.25}, "shares_at_the_fermi_level_percent": {"Tm 5d": 49, "B 2p": 26, "Ru 4d": 19, "the rest": 5}, "states_at_the_fermi_level_per_eV_per_atom_of_its_element": {"Tm 5d": 0.19, "Ru 4d": 0.15, "B 2p": 0.034}}, "ground_state": {"method": "r²SCAN", "program": "our DFT code", "energy_above_hull_meV_per_atom": 0, "magnetic_order_without_4f_moments": "none"}, "notes_on_the_results": {"notes": ["Within 1.5 eV of the Fermi level the density of states, per eV and atom and averaged over about 0.1 eV, is highest (0.37) at the lower end of that range. Within 1.5 eV of the Fermi level it is lowest (0.052) at −0.25 eV."]}, "run_times": {"this_property": ["Our DFT code, r²SCAN single point with density of states (36 atoms, 120 k-points, 864-point k-mesh for the density of states): 1.8 min on 16 vCPUs (AMD EPYC)."]}}